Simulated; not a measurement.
{"formula": "La11Pd4Ge6", "space_group": "C2/m", "property": "electric field gradients and quadrupole couplings", "method": {"name": "r²SCAN", "program": "our DFT code", "known_error": "In our tests on 74 crystals, 83 quadrupole couplings of various elements lay typically 10% from the measured ones, and within 25% four times in five, though small ones can be far off."}, "notes": ["The gradients are for atoms at rest. Vzz is the tensor's principal value of largest size. A coupling is the size of eQVzz/h, for the isotope's tabulated quadrupole moment Q (Stone, IAEA, INDC(NDS)-0833, 2021). A site's number counts its element's sites in the structure's order."], "caution": "Some of these results are doubtful; see the notes after them.", "structure": {"cell": {"a": 18.793, "b": 4.484, "c": 14.428, "beta": 106.5}, "sites": [["La", "2a", 0, 0, 0], ["La", "4i", 0.0939, 0, 0.2799], ["La", "4i", 0.1411, 0, 0.8478], ["La", "4i", 0.2151, 0, 0.5974], ["La", "4i", 0.3381, 0, 0.898], ["La", "4i", 0.4513, 0, 0.3762], ["Pd", "4i", 0.0622, 0, 0.4713], ["Pd", "4i", 0.2481, 0, 0.0565], ["Ge", "4i", 0.2643, 0, 0.2436], ["Ge", "4i", 0.3692, 0, 0.5558], ["Ge", "4i", 0.4849, 0, 0.1489]], "relaxed_in": "r²SCAN", "starting_structure": "a guess, made by putting other elements into another crystal's structure, and relaxing or resizing it with learned potentials"}, "values": {"sites": {"La1": {"Vzz_1e21_V_per_m2": 28.8, "asymmetry": 0.14, "Vzz_axis": "at 89° to its shortest bond (to Ge)", "isotope": "139La", "quadrupole_coupling_size_MHz": 143, "highest_NQR_line_MHz": 30.7}, "La2": {"Vzz_1e21_V_per_m2": 8.78, "asymmetry": 0.26, "Vzz_axis": "at 40° to its shortest bond (to Pd)", "isotope": "139La", "quadrupole_coupling_size_MHz": 43.7, "highest_NQR_line_MHz": 9.3}, "La3": {"Vzz_1e21_V_per_m2": 11.2, "asymmetry": 0.34, "Vzz_axis": "at 62° to its shortest bond (to Pd)", "isotope": "139La", "quadrupole_coupling_size_MHz": 55.5, "highest_NQR_line_MHz": 11.8}, "La4": {"Vzz_1e21_V_per_m2": 6.86, "asymmetry": 0.59, "Vzz_axis": "towards a neighbouring Ge", "isotope": "139La", "quadrupole_coupling_size_MHz": 34.2, "highest_NQR_line_MHz": 7.06}, "La5": {"Vzz_1e21_V_per_m2": -4.72, "asymmetry": 0.67, "Vzz_axis": "along b", "isotope": "139La", "quadrupole_coupling_size_MHz": 23.5, "highest_NQR_line_MHz": 4.8}, "La6": {"Vzz_1e21_V_per_m2": -7.15, "asymmetry": 0.09, "Vzz_axis": "at 60° to its shortest bond (to Pd)", "isotope": "139La", "quadrupole_coupling_size_MHz": 35.6, "highest_NQR_line_MHz": 7.62}, "Pd1": {"Vzz_1e21_V_per_m2": 20.3, "asymmetry": 0.23, "isotope": "105Pd", "quadrupole_coupling_size_MHz": 324, "highest_NQR_line_MHz": 96.2}, "Pd2": {"Vzz_1e21_V_per_m2": 15.3, "asymmetry": 0.88, "isotope": "105Pd", "quadrupole_coupling_size_MHz": 244, "highest_NQR_line_MHz": 65.8}, "Ge1": {"Vzz_1e21_V_per_m2": -2.23, "asymmetry": 0.45, "isotope": "73Ge", "quadrupole_coupling_size_MHz": 10.6, "highest_NQR_line_MHz": 1.73}, "Ge2": {"Vzz_1e21_V_per_m2": 3.44, "asymmetry": 0.7, "isotope": "73Ge", "quadrupole_coupling_size_MHz": 16.3, "highest_NQR_line_MHz": 2.6}, "Ge3": {"Vzz_1e21_V_per_m2": -4.24, "asymmetry": 0.73, "isotope": "73Ge", "quadrupole_coupling_size_MHz": 20.1, "highest_NQR_line_MHz": 3.2}}}, "ground_state": {"method": "r²SCAN", "program": "our DFT code", "energy_above_hull_meV_per_atom": 42, "magnetic_order": "none"}, "notes_on_the_results": {"notes": ["The gradient at Pd1 and Pd2 is what is left of large parts that cancel. In our repeats of gradients over 0.3 × 10²¹ V/m² that passed our other checks, our DFT code's and VASP's sizes differed by over a quarter at 3 of 36 sites of Pd and 12 of 55 of Pt.", "At Pd1, Pd2, Ge1, Ge2 and Ge3, a coarser mesh of k-points may change the gradient by up to a quarter, or by 0.04 × 10²¹ V/m² where it is small.", "Where the asymmetry is near 1, Vzz's sign and axis say little."]}, "run_times": {"this_property": ["Our DFT code, r²SCAN single point with electric field gradients, 2 runs (21 atoms): 43 s (192 k-points) and 1.9 min (400 k-points) on 16 vCPUs (Intel Xeon)."]}}